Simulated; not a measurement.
{"formula": "MnAlF5", "space_group": "C2/c", "property": "magnetic ordering temperature, exchange couplings and magnons", "method": {"name": "r²SCAN+U (U = 1.7 eV on Mn) fit to collinear orders' energies, with a classical Monte Carlo", "program": "The DFT code and UppASD 6.0.2", "known_error": "On oxides and fluorides with a U it was mostly too low, and came within a quarter of the measured ordering temperature for 7 of 9 in our first test but only 1 of 11 in a second, where it gave 0.1 to 2 times the measured one, and it was far too high for a ferromagnetic iodide."}, "notes": ["The couplings are from the energies of collinear orders, with the relaxed crystal held. 16 runs were made, in cells of up to 28 atoms. The k-meshes have 30 to 60 points.", "The magnons are from linear spin-wave theory without anisotropy.", "The Curie–Weiss temperature is much rougher than an ordering temperature, and can have the wrong sign where couplings compete.", "A coupling's neighbours are the number of such pairs that an atom of its first site has, on average.", "With the same couplings, quantum spins S would have mean-field and Curie–Weiss temperatures (S + 1)/S times as large as these classical ones.", "With a U the couplings and magnons may still be too strong. Classical spins order too low, which can hide that in the temperature.", "The remaining notes are on the crystal's structure and ground state.", "In our tests on five chlorides and bromides, the gap in r²SCAN with a U was up to 1.5 eV too narrow. We have tested no fluoride, whose gap may be several eV too narrow.", "r²SCAN+U can choose the wrong magnetic order, or give one to a crystal that really has none."], "structure": {"cell": {"a": 8.4, "b": 6.174, "c": 7.171, "beta": 115.35}, "sites": [["Mn", "4e", 0, 0.4671, 0.25], ["Al", "4a", 0, 0, 0], ["F", "4e", 0, 0.0544, 0.25], ["F", "8f", 0.015, 0.2905, 0.9776], ["F", "8f", 0.2327, 0.0234, 0.6198]], "relaxed_in": "r²SCAN+U (U = 1.7 eV on Mn)", "starting_structure": "a calculated one from the Open Quantum Materials Database"}, "values": {"neel_temperature_K": null, "mean_field_temperature_K": 5.3, "curie_weiss_temperature_K": -6.5, "model_keeps_the_order": true, "magnon_bandwidth_meV": 0.6, "fastest_magnon_speed_km_per_s": 0.31, "slowest_magnon_speed_km_per_s": 0.02, "mean_spins_with_what_they_induce_μB": {"Mn": 5.0}, "chief_couplings": [{"pair": "Mn–Mn", "distance_Å": 3.61, "neighbours": 2, "spins": "opposed", "J_meV": -0.65}, {"pair": "Mn–Mn", "distance_Å": 4.98, "neighbours": 2, "spins": "opposed", "J_meV": -0.01}, {"pair": "Mn–Mn", "distance_Å": 5.21, "neighbours": 4, "spins": "parallel", "J_meV": -0.04}, {"pair": "Mn–Mn", "distance_Å": 5.46, "neighbours": 2, "spins": "opposed", "J_meV": -0.07}, {"pair": "Mn–Mn", "distance_Å": 6.17, "neighbours": 2, "spins": "parallel", "J_meV": 0.01}, {"pair": "Mn–Mn", "distance_Å": 6.79, "neighbours": 2, "spins": "opposed", "J_meV": -0.03}, {"pair": "Mn–Mn", "distance_Å": 7.17, "neighbours": 2, "spins": "parallel", "J_meV": -0.01}]}, "measured": ["Measured on MnAlF5 (phase not stated): Curie-Weiss temperature -6 K (magnetic susceptibility)."], "ground_state": {"method": "r²SCAN+U", "program": "dft", "energy_above_hull_meV_per_atom": 13, "magnetic_order": "antiferromagnetic"}, "notes_on_the_results": {"notes": ["They are fitted to E = −Σ J e·e over pairs of unit vectors, so a positive J favours parallel spins. There are 7 couplings, out to 7.2 Å, which take in those of longer bonds. The fit has no separate term for one bond within that reach, at 7.11 Å, so its coupling is either missing or taken in by others. The fit misses the energies by 0.00 meV per spin, where those energies span 1.5 meV per spin.", "All of one atom's couplings add up to: Mn +1.38 meV. In such a sum each counts as positive where it favours this order. In the model, parallel spins lie 1.5 meV per spin above this order, with the structure held.", "In the model this order is stable against every small turn, so no spiral, canting or other order lies lower.", "In a classical Monte Carlo (UppASD) it orders at 1.7 K, against 5.3 K in mean field. In one direction the order has next to no stiffness, so the Monte Carlo's figure depends much on the shape of the sample that was simulated, and isn't given as a value."]}, "run_times": {"this_property": ["r²SCAN+U single point, 2 runs (14 atoms, 60 k-points, spin-polarised): 10 to 15 s each on 4 vCPUs (AMD EPYC).", "r²SCAN+U single point, 14 runs (28 atoms, 30 k-points, spin-polarised): 7 to 17 s each on 16 vCPUs (Intel Xeon), summing to 2.5 min.", "UppASD, classical Heisenberg Monte Carlo temperature scan with the model's ground state and spin waves (2 spins and 16 couplings per cell, supercells of some thousands of spins): 22 s on 16 vCPUs (AMD EPYC).", "Together these used 47 vCPU-minutes."]}}